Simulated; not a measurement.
{"formula": "Rh3Pt5", "space_group": "P4/mmm", "property": "magnetocrystalline anisotropy and orbital moments", "method": {"name": "r²SCAN with spin–orbit coupling, in the projected form, by second variation, summed by tetrahedra", "program": "dft", "known_error": "On 20 ferromagnetic metals in our tests, given their measured structures and orders, it had the measured easy direction for 16 and the anisotropy constant within a factor of two for 10, but another order can reverse its sign. r²SCAN has no unique form for spins that can tilt. On 60 random magnets with small cells, in the DFT code but with smearing, older PAW data and coarser k-meshes, the spin–orbit part in its multicollinear form, which we trust less, differed from the projected form's by a median of 21%, and had the other sign for 6. In the projected form, second variation came within 10% of self-consistent runs for 56 of the 58 of those that had both."}, "notes": ["The anisotropy field is 2K/M, the magnetic hardness is √(K/μ₀M²), and the bound on the energy product is for a coercivity as large as that field.", "With so heavy an element, second variation can be a third off a self-consistent result.", "The anisotropy is for 0 K, and includes the dipolar energy. We haven't tested the orbital moments against measurements.", "The remaining notes are on the crystal's structure and ground state.", "The magnetic orders were compared without spin–orbit coupling, which is strong on Rh, and can change which is lowest.", "r²SCAN can give a metal moments that are too large, or that the real one lacks, and can choose the wrong order."], "caution": "The crystal's structure or ground state is in some doubt; see the notes after the results.", "structure": {"cell": {"a": 2.747, "c": 15.691}, "sites": [["Rh", "1a", 0, 0, 0], ["Rh", "2h", 0.5, 0.5, 0.3768], ["Pt", "1b", 0, 0, 0.5], ["Pt", "2g", 0, 0, 0.2541], ["Pt", "2h", 0.5, 0.5, 0.123]], "relaxed_in": "r²SCAN", "starting_structure": "a calculated one from the Alexandria database"}, "values": {"anisotropy_constant_MJ_per_m3": 1.3, "anisotropy_energy_meV_per_magnetic_atom": 0.32, "easy_axis": "c", "direction_is_clear_of_the_k_point_error": true, "anisotropy_field_T": 15, "magnetic_hardness_parameter": 5.99, "bound_on_the_energy_product_kJ_per_m3": 9, "spin_magnetisation_T": 0.21, "orbital_moments_μB": {"spins along c": {"Rh1": 0.055, "Rh2": 0.028, "Pt1": -0.003, "Pt2": 0.056, "Pt3": 0.065}, "spins along a": {"Rh1": 0.045, "Rh2": 0.033, "Pt1": 0.001, "Pt2": 0.062, "Pt3": 0.071}}}, "ground_state": {"method": "r²SCAN", "program": "dft", "energy_above_hull_meV_per_atom": 4, "magnetic_order": "ferrimagnetic", "kind_of_order_is_decided_in_this_method": false}, "notes_on_the_results": {"notes": ["In the calculated order, spins are parallel out to 2.75 Å, and opposed in all of the Rh2–Rh2 pairs at 3.87 Å and in none of the Rh1–Rh1 pairs at 3.88 Å. An element's sites are numbered as they come in the structure. The real crystal's pattern can be another.", "Spin–orbit coupling is added to the collinear state by second variation. In r²SCAN the spin moments within atomic spheres are Rh1 1.10; Rh2 0.84 and −0.65; Pt2 0.40 and −0.16; Pt3 0.43 and 0.26 μB. The magnetic atoms are taken to be those of Rh1 and Rh2.", "The easy axis is c. Spins at right angles to it, along a, cost 0.321 meV per magnetic atom more, so K = 1.30 MJ/m³, to within about 0.16 from the k-points and how they are summed. Within the plane, a is easier than [110] by 0.045 meV per magnetic atom.", "In meV per magnetic atom, the energy along a less that along c is made of +0.41 from spin–orbit coupling in second variation with smearing, −0.08 from removing the smearing and −0.01 from the dipolar fields between the atoms (without a sample's shape). Half the change in each element's spin–orbit energy is Rh −0.15, Pt +0.61. That splits what two elements cause together equally between them, and would add up to the first part if second order were exact.", "Orbital moments are means over a site's atoms, projected on orthogonalised (Löwdin) atomic orbitals, in second variation, and positive where parallel to the atom's spin.", "The dipolar part is summed over the spin density of the run without spin–orbit coupling. It leaves out each atom's field on itself, taking an atom to be all the points that lie nearest to it.", "In its projected form, r²SCAN sees the spin density only along the direction that is being tested, so a tilt of the spins away from that direction has no exchange field.", "The finest k-mesh has 10,800 points. The directions' energies are summed on it by tetrahedra, which have no smearing but converge more slowly with the k-mesh. The density, the spin and orbital moments and the elements' shares have a Gaussian smearing of 0.1 eV. The PAW data and the cutoff, of 627 eV, are the defaults of the DFT code.", "The remaining notes are on the crystal's structure and ground state.", "The magnetic order is undecided, since the lowest states are too close to rank with confidence."]}, "run_times": {"this_property": ["r²SCAN single point (8 atoms, 400 k-points, spin-polarised): 33 s on 4 vCPUs (Intel Xeon).", "NumPy and SciPy, dipolar sum over the spin density: 4 s on 4 vCPUs (Intel Xeon).", "r²SCAN single point with force-theorem magnetic anisotropy, continued from the converged state, 2 runs (8 atoms, 400 k-points, spin-polarised): 5.1 min (3,200-point k-mesh for the non-self-consistent bands) and 13 min (10,800-point k-mesh for the non-self-consistent bands) on 4 vCPUs (Intel Xeon).", "Together these used 77 vCPU-minutes."]}}